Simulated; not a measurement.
{"formula": "ZrSnTe", "space_group": "P4/nmm", "property": "shifts of the vibrations at Γ with pressure", "method": {"name": "harmonic modes at Γ, from force constants by perturbation theory in r²SCAN, in cells with 2% less and more volume, with the shape and atoms relaxed", "program": "The DFT code, with our own scripts for the modes and their slopes", "known_error": "In our only test on a metal, Sb, the slope was nearly twice the measured one, while in 14 insulators without moments, half of 62 measured slopes, all under 10 cm⁻¹ per GPa, were met within 0.4."}, "notes": ["A Grüneisen parameter is −d ln ν/d ln V, and a slope is that times the frequency over the bulk modulus, both at zero pressure and 0 K.", "In our tests, two codes' Grüneisen parameters differed by up to 0.15 for lines above 170 cm⁻¹, and mostly by up to 0.4 for those from 90 to 150, and none under 90 was compared. For a line near 90 cm⁻¹ that pressure softens fast, they were −5.9 and −4.4.", "In our tests on 20 non-magnetic metals in r²SCAN, 1.5 times the k-points along each axis changed the highest line's Grüneisen parameter by 3% or less in 18, and by 10 and 14% in the other two.", "The k-points can move a metal's low modes far: in our tests a denser mesh raised one by half in one metal, and made a large imaginary one real in another.", "The values leave out spin–orbit coupling."], "caution": "Some of these results are doubtful; see the notes after them.", "values": {"highest_mode_slope_cm-1_per_GPa": 4.0, "highest_mode_gruneisen_parameter": 1.67, "least_gruneisen_parameter_of_modes_from_50_cm-1": 1.2, "modes": [{"frequency_cm-1": 78, "symmetry": "Eu", "allowed_in": "infrared", "gruneisen_parameter": 1.9, "slope_cm-1_per_GPa": 1.7, "kinetic_energy_and_motion": "Sn 58%, Te 41%"}, {"frequency_cm-1": 90, "symmetry": "Eg", "allowed_in": "Raman", "gruneisen_parameter": 1.2, "slope_cm-1_per_GPa": 1.3, "kinetic_energy_and_motion": "Zr 50%, Te 48%"}, {"frequency_cm-1": 110, "symmetry": "B1g", "allowed_in": "Raman", "gruneisen_parameter": 1.2, "slope_cm-1_per_GPa": 1.5, "kinetic_energy_and_motion": "Sn 100%"}, {"frequency_cm-1": 133, "symmetry": "A1g", "allowed_in": "Raman", "gruneisen_parameter": 1.9, "slope_cm-1_per_GPa": 2.9, "kinetic_energy_and_motion": "Te 97%"}, {"frequency_cm-1": 133, "symmetry": "A2u", "allowed_in": "infrared", "gruneisen_parameter": 1.5, "slope_cm-1_per_GPa": 2.2, "kinetic_energy_and_motion": "Te 54%, Sn 45%"}, {"frequency_cm-1": 146, "symmetry": "Eg", "allowed_in": "Raman", "gruneisen_parameter": 2.4, "slope_cm-1_per_GPa": 4.0, "kinetic_energy_and_motion": "Te 50%, Zr 36%; stretches Zr–Te"}, {"frequency_cm-1": 151, "symmetry": "Eu", "allowed_in": "infrared", "gruneisen_parameter": 2.5, "slope_cm-1_per_GPa": 4.2, "kinetic_energy_and_motion": "Zr 72%, Te 21%; stretches Zr–Te"}, {"frequency_cm-1": 190, "symmetry": "Eg", "allowed_in": "Raman", "gruneisen_parameter": 1.89, "slope_cm-1_per_GPa": 4.1, "kinetic_energy_and_motion": "Sn 83%"}, {"frequency_cm-1": 193, "symmetry": "A1g", "allowed_in": "Raman", "gruneisen_parameter": 1.54, "slope_cm-1_per_GPa": 3.4, "kinetic_energy_and_motion": "Zr 97%"}, {"frequency_cm-1": 212, "symmetry": "A2u", "allowed_in": "infrared", "gruneisen_parameter": 1.67, "slope_cm-1_per_GPa": 4.0, "kinetic_energy_and_motion": "Zr 72%, Sn 20%; stretches Zr–Te"}], "bulk_modulus_GPa": 88, "percent_change_of_axes_for_1_percent_of_volume": {"a": 0.33, "c": 0.34}}, "structure": {"origin_choice": 2, "cell": {"a": 4.095, "c": 8.785}, "sites": [["Zr", "2c", 0.25, 0.25, 0.2635], ["Sn", "2a", 0.75, 0.25, 0], ["Te", "2c", 0.25, 0.25, 0.6198]], "relaxed_in": "r²SCAN", "starting_structure": "a calculated one from the Materials Project"}, "ground_state": {"method": "r²SCAN", "program": "dft", "energy_above_hull_meV_per_atom": 0, "magnetic_order": "none"}, "notes_on_the_results": {"notes": ["If it's really a metal, free electrons largely hide the infrared lines.", "A separate calculation of its harmonic spectrum, by frozen waves, found no imaginary mode at its own wavevectors."]}, "run_times": {"this_property": ["r²SCAN relaxation in a fixed cell, 5 runs (6 atoms, 576 k-points): from 6 s (3 steps) to 10 s (4 steps) on 16 vCPUs, summing to 41 s.", "r²SCAN DFPT Γ-point phonons with their ground state, 3 runs (6 atoms, 576 k-points): 2.1 to 2.8 min each on 16 vCPUs (AMD EPYC), summing to 7.4 min.", "Together these used 2.2 vCPU-hours."]}}